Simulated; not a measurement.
{"formula": "TlCaMnCl5", "space_group": "C2/c", "property": "relaxed structure and formation energy", "method": {"name": "r²SCAN+U+rVV10 (U = 1.7 eV on Mn)", "program": "our DFT code", "known_error": "On oxides and halides with a U in our tests, it missed measured formation enthalpies by 0.03 eV per atom and volumes by 2% on average. Its competing phases and elements may have used any of our builds. Put on one zero, their energies agreed within 0.13 meV per atom in nine of ten, but about one magnetic run in fifty ended in another state."}, "notes": ["A learned potential took the relaxation's first steps, and DFT finished it. No distortion of lower symmetry was looked for, except any that an order of spins or orbitals brings, so the crystal may be unstable against one.", "The values with spin–orbit coupling rest on a further run, with no atom moved and the spins started along c. All the others leave it out. In our tests on six compounds, our DFT code and VASP differed by 0.01 eV per atom on average in the coupling's effect on the formation energy.", "The hull is built from a list of measured and predicted phases of these elements, in the same method. Most of those were relaxed by a learned potential and then loosely by DFT, which in a few left the potential's cell as it was.", "The energies of the metals with a U, and of O₂, F₂ and Cl₂, each have a shift that is fitted to measured formation enthalpies.", "A label such as Cl1 counts that element's sites, in the structure's order.", "The formation energy is relative to hcp Tl, fcc Ca, Mn's fitted energy and Cl₂'s fitted energy.", "Our list of phases has no other structure of this formula, so none was compared.", "In our tests on five chlorides and bromides, the gap in r²SCAN with a U was up to 1.5 eV too narrow.", "With spin–orbit coupling a gap in r²SCAN+U+rVV10 is usually too narrow, so it needn't be nearer the real one than the gap without.", "r²SCAN+U+rVV10 can choose the wrong magnetic order, or give one to a crystal that really has none."], "caution": "Some of these results are doubtful; see the notes after them.", "structure": {"cell": {"a": 8.756, "b": 11.974, "c": 9.573, "beta": 111.59}, "sites": [["Tl", "4e", 0, 0.3448, 0.25], ["Ca", "4a", 0, 0, 0], ["Mn", "4e", 0, 0.6803, 0.25], ["Cl", "4e", 0, 0.091, 0.25], ["Cl", "8f", 0.1217, 0.2066, 0.6163], ["Cl", "8f", 0.1817, 0.4307, 0.9482]], "relaxed_in": "r²SCAN+U+rVV10 (U = 1.7 eV on Mn)", "before_relaxation": {"source": "a calculated one from the Alexandria database", "space_group": "C2/c", "cell": {"a": 9.056, "b": 12.189, "c": 9.944, "beta": 113.41}, "sites": [["Tl", "4e", 0, 0.3361, 0.25], ["Ca", "4a", 0, 0, 0], ["Mn", "4e", 0, 0.6825, 0.25], ["Cl", "4e", 0, 0.0821, 0.25], ["Cl", "8f", 0.1113, 0.2073, 0.6176], ["Cl", "8f", 0.1813, 0.435, 0.9293]]}}, "values": {"formation_energy_eV_per_atom": -1.887, "energy_above_hull_meV_per_atom": 63, "band_gap_eV": 4.66, "gap_is_direct": false, "least_direct_gap_eV": 4.68, "density_g_per_cm3": 3.39, "volume_Å3_per_atom": 29.16, "magnetic_order": "antiferromagnetic", "kind_of_order_is_decided_in_this_method": false, "net_moment_μB_per_formula_unit": 0.0, "formation_energy_with_spin_orbit_eV_per_atom": -1.863, "band_gap_with_spin_orbit_eV": 4.36, "dimensions_of_bonding": 3, "is_polar": false, "nearest_neighbours_Å": {"Mn–Cl": 2.37, "Ca–Cl": 2.63, "Tl–Cl": 3.04}, "neighbours": {"Tl": "5 Cl (1 at 3.04, 2 at 3.14 and 2 at 3.34 Å) [2 more Cl at 3.66 Å]", "Ca": "6 Cl (2 at 2.63, 2 at 2.76 and 2 at 2.77 Å) [CaCl₆ octahedron, angles 82 to 98°]", "Mn": "4 Cl (2 at 2.37 and 2 at 2.38 Å) [MnCl₄ tetrahedron, angles 101 to 117°]", "Cl1": "2 Ca at 2.63 Å (131° apart) and 1 Tl at 3.04 Å", "Cl2": "1 Mn at 2.37 Å, 1 Ca at 2.76 Å and 1 Tl at 3.14 Å", "Cl3": "1 Mn at 2.38 Å, 1 Ca at 2.77 Å and 1 Tl at 3.34 Å"}, "lowest_mixture_of_other_formulas": [{"formula": "TlMnCl3", "space_group": "Pnma", "share_of_atoms": 0.625, "formation_energy_eV_per_atom": -1.48, "structure_is_from": "the Materials Project"}, {"formula": "CaCl2", "space_group": "Pbca", "share_of_atoms": 0.375, "formation_energy_eV_per_atom": -2.734, "structure_is_by_analogy": true}], "energy_above_that_mixture_meV_per_atom": 63}, "notes_on_the_results": {"notes": ["The lowest orders that were compared lie within 1 meV per magnetic atom of each other, so in this method the crystal would order only below about 10 K, if at all, unless other pairs of spins couple more strongly.", "Through its 5 Cl, Tl shares edges with 2 Ca and 1 Mn, and corners with 2 Ca and 2 Mn. Through its 6 Cl, Ca shares edges with 2 Tl, and corners with 2 Tl, 2 Ca (Ca–Cl–Ca 131°) and 4 Mn. Through its 4 Cl, Mn shares an edge with 1 Tl, and corners with 2 Tl and 4 Ca.", "The CaCl₂ in the mixture lies 10 meV per atom below a measured form, which is in space group Pnnm (COD 1011280).", "The magnetic order is undecided, since the lowest states are too close to rank with confidence.", "The gap depends on the order: in r²SCAN+U+rVV10 and on the same k-points, another state, with a net moment of 5.0 μB per formula unit, has a gap that is 0.05 eV narrower.", "Occupations of the d shells' natural orbitals, out of 1 for each spin, with U = 1.7 eV on Mn: Mn, majority 1.00 × 3, 0.99 × 2 and minority 0.08, 0.07, 0.06, 0.04, 0.03.", "The band gap is indirect, from a point near k = (0.48, 0.02, 0.29) to a point near k = (0.32, 0, −0.36). At their nearest, the two edges' k-points lie 0.23 Å⁻¹ apart. The least direct gap lies at a point near k = (0.32, 0, −0.36). Here k is in the reciprocal axes of the conventional cell."]}, "run_times": {"relaxation_and_ground_state": ["The learned potential PET-OMat, first guess at the structure, which DFT may not use (16 atoms): 10 s on 4 vCPUs (AMD EPYC).", "Our DFT code, r²SCAN+U+rVV10 single point, 16 runs (spin-polarised): from 8 s (16 atoms, 24 k-points, light settings) to 20 s (32 atoms, 18 k-points, light settings) on 16 vCPUs, summing to 3.8 min.", "Our DFT code, r²SCAN+U+rVV10 relaxation, 3 runs (16 atoms, spin-polarised): from 22 s to 85 s (both of those: 100 k-points, 2 steps) on 16 vCPUs (Intel Xeon), summing to 2.5 min.", "Our DFT code, r²SCAN+U+rVV10 single point with band energies, 4 runs (16 atoms, spin-polarised): from 38 s (16 k-points, bands at 13 k-points) to 1.9 min (100 k-points, bands at 57 k-points) on 16 vCPUs (Intel Xeon), summing to 4.3 min.", "Our DFT code, r²SCAN+U+rVV10+SOC single point with band energies, 2 runs (16 atoms, 16 k-points): 32 s (bands at 13 k-points) and 54 s (with a search for the band edges over many further k-points) on 16 vCPUs (Intel Xeon).", "Together these used 3.2 vCPU-hours."]}}